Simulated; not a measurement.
{"formula": "CaSeO4", "space_group": "Cmce", "property": "Seebeck coefficient against doping and temperature", "of": {"carriers": "electrons"}, "method": {"name": "Boltzmann equation at a constant relaxation time, on HSE06's bands with spin–orbit coupling, as our own script fitted them to its levels and r²SCAN's", "program": "The DFT code and BoltzTraP2 26.3.1", "known_error": "In our only tests with gaps over 1 eV in r²SCAN, on three oxides and TiCoSb, whose gaps reach 2.2 eV, it fell short of all 14 measured coefficients, typically by a third."}, "notes": ["BoltzTraP2 interpolated the bands from 104 k-points that symmetry leaves distinct, and misses further points near the edges by about 2 meV.", "Each mass is that of one parabolic band with as many electrons and the same conductivity or Seebeck coefficient.", "The values without an axis are for grains of all orientations side by side.", "While one sign of carrier conducts, the coefficient depends on how the relaxation time changes with energy, and not on its length. The second set of values has scattering in proportion to the density of states, which in doped crystals missed measurements by more, nearly always falling short, and sometimes had the wrong sign.", "The highest power factor is sought among the dopings of 10¹⁷ to 10²¹ per cm³ that give the coefficient the carriers' own sign, and leave the Fermi level within 0.5 eV of the gap.", "Doping only moves the Fermi level in the static crystal's bands, which is crude at 10²¹ per cm³. Phonon drag and polarons are left out, and whether the crystal can be so doped or so heated isn't calculated.", "The remaining notes are on the crystal's structure and ground state.", "The gap in r²SCAN is typically 20 to 30% too narrow, by our tests."], "caution": "Some of these results are doubtful; see the notes after them.", "values": {"net_doping_per_cm3": [1e+18, 1e+19, 1e+20, 1e+21], "seebeck_coefficient_microvolt_per_K": {"300 K": [-414, -222, -74, null], "600 K": [-505, -310, -134, null], "900 K": [-560, -363, -178, null]}, "seebeck_coefficient_with_scattering_by_density_of_states_microvolt_per_K": {"300 K": [-364, -177, -47, null], "600 K": [-454, -259, -92, null], "900 K": [-506, -309, -128, null]}, "seebeck_coefficient_by_axis_microvolt_per_K": {"a": {"300 K": [-414, -223, -75, null], "600 K": [-506, -310, -134, null], "900 K": [-561, -364, -179, null]}, "b": {"300 K": [-414, -222, -74, null], "600 K": [-504, -308, -132, null], "900 K": [-558, -360, -175, null]}, "c": {"300 K": [-414, -222, -75, null], "600 K": [-506, -310, -134, null], "900 K": [-561, -364, -179, null]}}, "conductivity_over_relaxation_time_1e18_per_ohm_m_s": {"300 K": [0.051, 0.51, 4.8, null], "600 K": [0.049, 0.48, 4.6, null], "900 K": [0.046, 0.46, 4.5, null]}, "conductivity_over_relaxation_time_by_axis_1e18_per_ohm_m_s": {"a": {"300 K": [0.051, 0.51, 4.8, null], "600 K": [0.049, 0.49, 4.7, null], "900 K": [0.047, 0.47, 4.5, null]}, "b": {"300 K": [0.045, 0.45, 4.2, null], "600 K": [0.043, 0.43, 4.1, null], "900 K": [0.041, 0.41, 3.9, null]}, "c": {"300 K": [0.056, 0.56, 5.3, null], "600 K": [0.054, 0.54, 5.1, null], "900 K": [0.052, 0.51, 5.0, null]}}, "fermi_level_above_the_conduction_band_bottom_eV": {"300 K": [-0.06, 0.01, 0.13, null], "600 K": [-0.17, -0.05, 0.12, null], "900 K": [-0.31, -0.13, 0.09, null]}, "conductivity_mass_in_electron_masses": {"300 K": [0.55, 0.56, 0.59, null], "600 K": [0.58, 0.58, 0.61, null], "900 K": [0.61, 0.61, 0.63, null]}, "seebeck_mass_in_electron_masses": {"300 K": [0.54, 0.54, 0.55, null], "600 K": [0.55, 0.55, 0.56, null], "900 K": [0.56, 0.56, 0.57, null]}, "highest_power_factor_over_relaxation_time_1e10_W_per_m_K2_s": {"300 K": 3.0, "600 K": 8.3, "900 K": 15}, "doping_at_that_power_factor_per_cm3": {"300 K": 4e+19, "600 K": 1e+20, "900 K": 2e+20}, "seebeck_coefficient_at_that_power_factor_microvolt_per_K": {"300 K": -128, "600 K": -136, "900 K": -138}, "gap_of_these_bands_eV": 5.88}, "structure": {"cell": {"a": 7.204, "b": 14.414, "c": 6.376}, "sites": [["Ca", "8f", 0, 0.1247, 0.1204], ["Se", "8f", 0, 0.1233, 0.6165], ["O", "8f", 0, 0.0389, 0.7899], ["O", "8f", 0, 0.2184, 0.759], ["O", "16g", 0.1786, 0.1192, 0.4563]], "relaxed_in": "r²SCAN", "starting_structure": "a calculated one from the Materials Project"}, "ground_state": {"method": "r²SCAN", "program": "dft", "energy_above_hull_meV_per_atom": 0, "magnetic_order": "none"}, "notes_on_the_results": {"notes": ["The bands are r²SCAN's, corrected by a fit to HSE06's own levels at 38 k-points. Near the edges the fit misses a point that is left out of it by about 2 meV, on average.", "The bands have a gap of 5.88 eV, against a gap of 4.56 eV in r²SCAN with spin–orbit coupling.", "Within 0.3 eV of their bottom, the conduction bands have minima at Γ (one valley).", "A null Seebeck coefficient at one doping is where the Fermi level would lie over 0.5 eV beyond the gap, which wasn't calculated."]}, "run_times": {"this_property": ["r²SCAN+SOC single point with band energies, 5 runs (24 atoms, 36 k-points): from 20 s (bands at 8 k-points) to 43 s (bands at 46 k-points) on 16 vCPUs (AMD EPYC), summing to 2.7 min.", "Gaussian-process model of a hybrid's correction to the bands, 3 runs: 1 to 2 s each on 4 vCPUs (AMD EPYC), summing to 5 s.", "HSE06+SOC single point with band energies, 5 runs (24 atoms, 3×3×3 k-mesh, bands at 6 k-points, light settings): 88 s to 1.9 min each on 32 vCPUs (AMD EPYC), summing to 8.3 min.", "BoltzTraP2, band interpolation and Boltzmann transport (24 atoms, 20 bands, 104 irreducible k-points): 6 s on 4 vCPUs (AMD EPYC).", "BoltzTraP2, band interpolation and search for valleys (24 atoms, 20 bands, 104 irreducible k-points): 3 s on 4 vCPUs (AMD EPYC).", "Together these used 5.1 vCPU-hours."]}}